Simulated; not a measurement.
{"formula": "La5Ni2Al3", "space_group": "Cmcm", "property": "Bader charges", "method": {"name": "r²SCAN, with Bader's analysis of the density", "program": "our DFT code", "known_error": "In our tests on over 100 crystals, our DFT code's and VASP's mean charges of an element differed by 0.01 e in the median, and by about 0.3 e at most, in perchlorates, where our DFT code's match a calculation with all the electrons."}, "notes": ["Sites are numbered by element in the order of the structure's list, and are given only where an element's atoms differ by 0.05 e or more.", "A Bader charge is not an oxidation state: in a salt it's usually smaller, and in an alloy it also counts how the atoms share the space.", "Our own script averages the atoms' charges, and gives any maximum of the density on a bond between two like atoms of a non-metal or metalloid to those atoms.", "Electrons between the atoms, as in an electride, count as an atom's unless the density has a maximum there."], "values": {"mean_charges_e": {"La": 0.94, "Ni": -1.83, "Al": -0.35}, "charges_of_unlike_sites_e": {"La1": 1.26, "La2": 0.97, "La3": 0.74, "Al1": -0.14, "Al2": -0.45}, "mean_basin_volumes_Å3": {"La": 27.2, "Ni": 22.9, "Al": 24.9}}, "structure": {"cell": {"a": 14.283, "b": 6.885, "c": 10.439}, "sites": [["La", "4c", 0, 0.1051, 0.25], ["La", "8e", 0.3751, 0, 0], ["La", "8g", 0.2168, 0.7552, 0.25], ["Ni", "8f", 0, 0.1699, 0.5606], ["Al", "4c", 0, 0.6209, 0.25], ["Al", "8e", 0.1459, 0, 0]], "relaxed_in": "r²SCAN", "starting_structure": "a calculated one from the Materials Project"}, "ground_state": {"method": "r²SCAN", "program": "our DFT code", "energy_above_hull_meV_per_atom": 3, "magnetic_order": "none"}, "run_times": {"this_property": ["Our DFT code, r²SCAN single point with Bader charges (20 atoms, 192 k-points): 33 s on 16 vCPUs (AMD EPYC)."]}}